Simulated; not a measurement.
{"property": "binding of a point defect to a dislocation", "host": "C", "host_structure": "diamond-cubic", "dislocation": "90° Shockley partial", "burgers_vector": "1/6⟨112⟩, 1.45 Å long", "line": "⟨110⟩", "glide_plane": "{111}", "form": "glide set, with the double-period reconstruction", "defect": "B in place of C", "series": ["Substitutes for C, and its vacancy, at the 90° Shockley partial (double period) in diamond, by defect", "B in place of C at the dislocations of diamond, by dislocation", "Substitutional B at the 90° Shockley partial (double period) in diamond-cubic elements, by host"], "definition": "The defect's energy in the perfect crystal less that at its best place found at the core, each over the same cell without it, so that a positive value means attraction. The defect is defined by the atoms added and removed, and may take any shape. The main value has the Fermi level at the middle of each method's own gap, and on each side the charge that HSE06 makes stable there, among those found. The cores' own bands keep their filling.", "cell": "A periodic cell of 576 atoms, 10.1 Å long along the line, has two straight dislocations of opposite sign, joined by a ribbon of intrinsic stacking fault. Each lies 12 Å from the nearest other, and the cell was strained to cancel its mean stress, except along the line. One dislocation takes the defect.", "method": "Plane-wave PAW DFT in our DFT code, at 0 K, with no vibrations or spin–orbit coupling. Every run has a cutoff of 330 eV (the middle of its fade, and below the program's default for many elements) and Gaussian smearing of 0.01 eV. r²SCAN relaxed the structures, at its own lattice. The values in HSE06 and a dielectric-dependent r²SCAN hybrid (17.3% exact exchange, which is 1/ε∞ in r²SCAN) are single points on those. Each supercell's energy follows our DFT code's search for lower electronic states, magnetic ones included. The reference is a perfect supercell of 576 atoms with the same length along the line. Forces are under 0.02 eV/Å, at the k-point (¼, ¼, ¼). Charged cells have Kumagai and Oba's correction, with r²SCAN's static permittivity (a mean of 5.8), and the two cells are aligned by the potential at the atoms farthest from the cores. A charge counts only where our own test finds its carriers bound to the defect, and not spread through the cell or along a core. A carrier that only a hybrid's own relaxation would trap is missed.", "search": "At the core the learned potential PET-MAD made 79 relaxations, from unlike sites and from random leaps. At each charge of the main search another learned potential relaxed 57 starts. DFT relaxed 16 structures: the lowest of those and some sites picked for their strain or bonding, and at other charges its own lowest and some with a bond opened. The perfect crystal was searched likewise, with 3 in DFT.", "known_errors": "This kind of calculation missed its small check against measurements. In Si, r²SCAN binds neutral O 44% and neutral B 90% more strongly than measured, and neutral Au 53% more weakly, though measurements average over sites. A weaker check of sites, mostly against images of nitride alloys, passed with 9 of 10: in eight cases in GaN, AlN and diamond (four from one experiment) r²SCAN puts the solute on the observed side of the core, as its size alone would, and in GaN it picks the dislocation that gathers more Al, but not the one that gathers more Mg. Binding energies in other hosts, and the charge levels, are unchecked. In 15 repeats, a cell with 1.8 times the atoms changed r²SCAN's binding by 0.025 eV (3%) on average, and by up to 0.08 eV (20%) for a charged dopant in GaAs. In 5, a longer line changed it by 0.016 eV (1%) on average. In 29 random cases, two searches from different seeds, one twice as wide and neither with exchanges of atoms, gave main values within 0.05 eV in 25. For a vacancy and an interstitial in SiC they differed by 0.6 and 0.7 eV (19 and 66%). In 6 cases the energy at some charge differed by over 0.1 eV, so the other charges and the levels are less sure. On 67 bindings in 14 semiconductors, r²SCAN in VASP differed by 0.024 eV (2%) on average, and at most by 0.18 eV (43%), for Cu in InP. That leaves out five in which VASP ended in another spin state, and those in which it gave no value. In 58 tests of r²SCAN, PBEsol and RPBE on small cells, these settings gave forces within 0.5% of those at 600 eV with the default cores.", "charge": {"at_the_core": -1, "in_the_perfect_crystal": -1}, "binding_energy_eV": {"r²SCAN": 0.89, "HSE06": 0.92, "dielectric-dependent r²SCAN hybrid": 0.93}, "agreement": "All find attraction. They span 0.04 eV, or 4% of their mean size.", "by_charge": {"+1": {"r²SCAN at the core": "3 C at 1.51–1.64 Å, 0.0 μB, but not stable while the clean core is neutral, so the core itself may hold these carriers", "r²SCAN in the perfect crystal": "leaves holes in a band"}, "0": {"r²SCAN at the core": "4 C at 1.60–1.68 Å, 1.0 μB", "r²SCAN in the perfect crystal": "leaves holes in a band"}, "−1": {"r²SCAN at the core": "4 C at 1.59–1.73 Å, 0.0 μB", "r²SCAN in the perfect crystal": "4 C at 1.58 Å, 0.0 μB", "binding_eV": {"r²SCAN": 0.89, "HSE06": 0.92}}}, "charge_levels": {"about": "Transitions between the charges that count, in eV above the perfect crystal's valence edge, so with no shallow, hydrogen-like ones. HSE06 has only the charges that r²SCAN makes stable in or near its gap, at the core or in the crystal. The core's are given only within the window in which the clean core stays neutral, as judged by the clean array's bands and by opening a bond to trap two carriers.", "r²SCAN": {"crystal's_gap": 4.38, "in_the_perfect_crystal": "none found", "window": [0.01, 3.88], "at_the_core": {"0/−1": 0.09}, "binding_eV_with_the_Fermi_level_at_the_window's_ends": [0.97, 0.89]}, "HSE06": {"crystal's_gap": 5.29, "in_the_perfect_crystal": "none found", "window": [0.01, 4.81], "at_the_core": {"0/−1": 0.25}, "binding_eV_with_the_Fermi_level_at_the_window's_ends": [1.16, 0.92]}}, "by_place": {"about": "r²SCAN's binding at each unlike place that it relaxed, with the charge −1 there and in the perfect crystal.", "columns": ["x from the core's middle (Å)", "y", "the clean site's volume (% over the crystal's)", "nearest atoms", "binding (eV)"], "rows": [[1.6, 2.0, 11.8, "4 C at 1.59–1.73 Å", 0.89], [-0.7, 2.0, 9.0, "4 C at 1.55–1.70 Å", 0.74], [0.2, 1.5, 10.9, "4 C at 1.61–1.66 Å", 0.73], [0.4, -0.7, 2.6, "4 C at 1.53–1.68 Å", 0.28], [5.8, -6.2, -0.3, "4 C at 1.57–1.58 Å", -0.02, "between the dislocations"], [-1.4, -2.7, -7.9, "4 C at 1.52–1.57 Å", -0.62]]}, "structures_in_r²SCAN": {"about": "Of the main states. Atoms are given in Å from the guest, with z along the line, and at the core y normal to {111}. The crystal's nearest neighbours are 1.54 Å apart. A Löwdin charge depends on its basis, and suits only a comparison of the two places.", "clean_core": {"period_ang": 5.03, "in_5.03_ang_of_line": {"rings_of_3_4_5_or_7_atoms": {"5": 4, "7": 8}, "atoms_without_their_four_usual_neighbours": {}}, "shortest_and_longest_bonds_ang": {"C–C": [1.48, 1.71]}, "least_and_greatest_bond_angle_deg": [94, 133]}, "at_the_core": {"ang_from_the_core's_middle": 2.5, "side": "away from the extra half-plane (stretched)", "clean_site's_Voronoi_volume_percent_over_the_crystal's": 11.8, "clean_site's_neighbours": {"C": 4}, "electron's_potential_energy_at_the_clean_site_over_the_far_atoms'_eV": -0.42, "nearest_atoms": "4 C at 1.59–1.73 Å", "ang_off_its_site": 0.02, "host_atoms_that_moved_over_0.3_bonds": 0, "Lowdin_charge_e": -0.02, "moment_added_to_the_cell_muB": 0.0, "charge_correction_eV": 0.19, "atoms": ["B 0.00 0.00 0.00", "C 0.84 -0.46 1.26", "C 0.87 -0.46 -1.29", "C -0.03 1.64 -0.01", "C -1.64 -0.53 0.07", "C 0.07 0.08 -2.52", "C 0.98 -2.01 1.18", "C 0.07 0.08 2.53", "C -2.27 0.01 -1.23", "C 2.28 0.11 1.25", "C -0.76 2.15 1.25", "C -0.76 2.16 -1.26", "C 1.45 2.18 -0.01", "C 2.29 0.11 -1.27", "C -2.28 0.02 1.31", "C 1.12 -2.02 -1.33", "C 0.38 -2.65 -0.18"]}, "in_the_perfect_crystal": {"nearest_atoms": "4 C at 1.58 Å", "ang_off_its_site": 0.0, "host_atoms_that_moved_over_0.3_bonds": 0, "Lowdin_charge_e": -0.03, "moment_added_to_the_cell_muB": 0.0, "charge_correction_eV": 0.2, "atoms": ["B 0.00 0.00 0.00", "C 0.74 -0.53 1.29", "C 0.74 -0.53 -1.29", "C 0.00 1.58 0.00", "C -1.49 -0.53 0.00", "C 0.01 -0.01 2.52", "C 0.01 -0.01 -2.52", "C 0.73 -2.06 1.27", "C 2.18 -0.01 1.27", "C 0.73 -2.06 -1.27", "C -1.47 -2.06 0.00", "C 2.18 -0.01 -1.27", "C 1.45 2.07 0.00", "C -0.72 2.07 1.25", "C -2.19 -0.01 1.25", "C -0.72 2.07 -1.26", "C -2.19 -0.01 -1.26"]}}, "run_times": ["r²SCAN relaxation of the host alone in the dipole's cell, with a search for lower electronic states, in our DFT code (576 atoms): 310 s on 8 vCPUs (AMD EPYC).", "a search of a defect's sites and shapes, with the learned potential PET-MAD, 2 runs (576 atoms): 300 to 328 s each on 16 vCPUs (AMD EPYC).", "r²SCAN relaxation of the defect in the dipole's cell, with a search for lower electronic states, in our DFT code, 16 runs (576 atoms): 13 to 32 s each on one H100.", "relaxations with a learned potential, and not DFT, 6 runs (576 atoms): 7 to 14 s each on one shared H100.", "HSE06 single point of the defect in the dipole's cell, with a search for lower electronic states, in our DFT code, 3 runs (576 atoms): 23 to 25 s each on one H100.", "HSE06 single point of the host alone in the dipole's cell, with a search for lower electronic states, in our DFT code (576 atoms): 22 s on one H200.", "r²SCAN relaxation of carriers that the clean core traps, in the dipole's cell, with a search for lower electronic states, in our DFT code, 2 runs (576 atoms): 314 to 429 s each on 8 vCPUs (AMD EPYC).", "dielectric-dependent r²SCAN hybrid single point of the defect in the dipole's cell, with a search for lower electronic states, in our DFT code (576 atoms): 28 s on one H100.", "dielectric-dependent r²SCAN hybrid single point of the host alone in the dipole's cell, with a search for lower electronic states, in our DFT code (576 atoms): 29 s on one H100.", "r²SCAN relaxation of the host alone in the perfect supercell, with a search for lower electronic states, in our DFT code (576 atoms): 261 s on 8 vCPUs (AMD EPYC).", "r²SCAN relaxation of the defect in the perfect supercell, with a search for lower electronic states, in our DFT code, 3 runs (576 atoms): 270 to 514 s each on 8 vCPUs (AMD EPYC).", "HSE06 single point of the defect in the perfect supercell, with a search for lower electronic states, in our DFT code (576 atoms): 23 s on one H200.", "HSE06 single point of the host alone in the perfect supercell, with a search for lower electronic states, in our DFT code (576 atoms): 25 s on one H200.", "dielectric-dependent r²SCAN hybrid single point of the defect in the perfect supercell, with a search for lower electronic states, in our DFT code (576 atoms): 32 s on one H200.", "dielectric-dependent r²SCAN hybrid single point of the host alone in the perfect supercell, with a search for lower electronic states, in our DFT code (576 atoms): 42 s on one H200."]}